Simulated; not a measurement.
{"formula": "SrB6", "space_group": "Pm-3m", "property": "pair of antisites", "of": {"defect": "B and Sr on each other's sites", "ends_as": "another defect, in which an exchanged atom lies far from the site that it was given", "charge": 0}, "method": {"name": "r²SCAN supercell, relaxed in a fixed cell", "program": "dft", "known_error": "It wasn't checked against measurement; in our tests larger cells changed it by up to 0.52 eV, and may change it by more where the two atoms aren't neighbours or leave their sites."}, "notes": ["Two nearby atoms of unlike elements, from among B and Sr, were exchanged in a supercell of 84 atoms that repeats every 10.3 Å, and all atoms were relaxed in the fixed cell."], "caution": "Some of these results are doubtful; see the notes after them.", "structure": {"cell": {"a": 4.189}, "sites": [["Sr", "1a", 0, 0, 0], ["B", "6f", 0.2035, 0.5, 0.5]], "relaxed_in": "r²SCAN", "starting_structure": "a measured one from the Crystallography Open Database"}, "values": {"energy_to_exchange_two_nearby_atoms_eV": 14.53}, "ground_state": {"method": "r²SCAN", "program": "dft", "energy_above_hull_meV_per_atom": 0, "magnetic_order": "none"}, "notes_on_the_results": {"notes": ["The cheapest pair that stays exchanged is B–Sr (4.46 Å), whose exchange takes 14.53 eV.", "The exchanged Sr ends 1.3 Å and the exchanged B ends 1.7 Å from the site that it was given, so the energy is that of what the swap turns into, and not of a plain pair of antisites. The distances that shorten by 0.4 Å or more, to under 3.6 Å, are 1 Sr–Sr from 3.08 to 2.63 Å, 1 B–Sr from 3.20 to 2.53 Å, 2 B–Sr from 3.08 to 2.56 Å, 2 B–B from 3.08 to 1.63 Å, 2 B–Sr from 3.08 to 2.66 Å, 1 B–B from 3.08 to 1.75 Å and 18 more, which may include new bonds. In all, 2 Sr and 2 B move by 0.6 to 1.7 Å.", "A learned potential (PET-OMat) gave DFT its first guess. It also pushed the atoms around this pair to look for other minima, and the lowest that it reached in that way led DFT to the form that counts. B–Sr (3.08 Å) doesn't count, since on relaxing one of the two atoms goes back to its own site.", "The remaining notes are on the crystal's structure and ground state.", "The ground state's bands, in r²SCAN, touch or overlap only slightly, and that functional can close a real gap."]}, "run_times": {"this_property": ["The learned potential PET-OMat, relaxations of a supercell with an antisite pair, 2 runs (84 atoms, 1 defect position): 83 s to 2.4 min each on 16 vCPUs (AMD EPYC).", "r²SCAN relaxation in a fixed cell, 3 runs (84 atoms, 18 k-points): from 37 s (5 steps) to 3.3 min (34 steps) on 16 vCPUs (AMD EPYC), summing to 4.9 min.", "r²SCAN single point, 6 runs: from 8 s (7 atoms, 720 k-points) to 95 s (84 atoms, 60 k-points) on 16 vCPUs (AMD EPYC), summing to 5.9 min.", "r²SCAN single point (7 atoms, 216 k-points): 6 s on 4 vCPUs (AMD EPYC).", "Together these used 3.9 vCPU-hours.", "Its runs, timed or not, include those on the perfect crystal."]}}